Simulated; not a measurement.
{"material": "amorphous Al₂SiO₅", "defect": "interstitial C", "method": "These results are calculated by density functional theory, in the hybrid HSE06 unless a key names another functional. The film is modelled by 6 periodic cells, with no surface, which were chosen from 8 for a low energy, a wide gap and few dangling bonds. First the learned potential PET-MAD-S 1.6 quenched them from the melt at about 70 K/ps, with springs to keep hot anions from pairing. r²SCAN then aged each by keeping whichever of over 100 local disturbances lowered it, and r²SCAN+rVV10 relaxed it to zero stress. Plain r²SCAN then relaxed its atoms once more. Each site is a random hollow of a cell. The film only relaxes about the defect, and isn't melted or annealed with it, so an impurity that was there during growth may be bonded otherwise. The search can move the defect by a bond or more, and to another place at each charge. Our plane-wave PAW DFT code relaxed each charge at fixed volume and spin, first in r²SCAN (500 eV) from distorted starts and from the neighbouring charges' structures, and then in HSE06 (450 eV) from the best of those, at the k-point (¼, ¼, ¼), with Γ too for the band edges. Spin–orbit coupling and zero-point motion are left out. Charged cells have Kumagai and Oba's correction, and vertical levels that of Gake et al., both in our own code, with the film's dielectric constants from perturbation theory in r²SCAN, at Γ in one to three of its cells.", "known_error": "In our tests, mostly on vacancies, H and main-group guests in oxides and nitrides, a site's thermodynamic level in HSE06 moved by 0.05 eV in VASP at the same structures (root mean square), by 0.2 in a cell four times as large, and by 0.2 with 60% more starts, which moved a mean of six sites by 0.1. Most hardly moved, and a few by 1 eV or more. Those starts moved HSE06's vertical levels by 0.4 eV, and formation energies in both HSE06 and r²SCAN by 0.2, apart from two sites in Si₃N₄. Where we compared them, HSE06's gaps of such cells lay from about 1.5 eV under measured ones (SiO₂ and AlN) to about 1 over (Nb₂O₅), so whether a level near an edge is in a real film's gap isn't settled.", "check_against_measurements": "In HSE06, eleven vertical levels in amorphous oxides were 0.9 eV from measured absorption, photoemission and detrapping energies (root mean square), which misses our bar of 0.6, though an absorption also has the attraction that these leave out. The error in a change was 1.2 eV, against 2.1 for predicting none. HSE06's thermodynamic levels in two silicate glasses failed against redox potentials in melts: under 80% of pairs were in order, and changes were worse than predicting none. A melt compensates each charge and these cells don't, and the errors follow the defect's charge, by about 1 eV for each unit.", "warnings": ["Some of these results are doubtful; see the notes after them."], "definitions": "A level is the Fermi level at which two relaxed charges are equal in energy, whatever barrier lies between them. A vertical level keeps the atoms of its first charge, and has no attraction between electron and hole. Each method's edges are its own highest filled and lowest empty levels of the same cell with nothing added. They can be tail states, and they and the film's own traps can lie on the miscoordinated atoms that a fast quench leaves. U is the level at which a charge gains an electron less that at which it loses one. It is given only at sites where every carrier is on or beside the defect, and the spin on the C changes in both steps with no bond between anions made or broken, so its mean needn't be the difference of the mean levels. A carrier counts as spread if under about half of it lies in a sphere of 15 atoms' volume. So small a cell can't hold a shallow, hydrogen-like state. A state with no unpaired electron is spin-restricted. Each method has its own state of each charge, which is the lowest that it found, except that one with a spread carrier has to be 0.7 eV lower to count, and one with a carrier trapped elsewhere 0.5 eV. Charges that weren't tried can be lower, as the film itself can trap further carriers. A bond is any contact within 0.45 Å of the covalent radii's sum that no third atom bridges at over 80°. Formation energies have the Fermi level at the method's own valence edge, and exchange atoms with graphite. They leave out what the glass itself gained, where undoing the defect shows a gain. If the C held all the change, its formal valence would be the charge. An atom's spin or share is that in its Voronoi cell.", "charges_tried": ["+2", "+1", "0", "−1", "−2"], "charges_left_out_as_too_large_for_the_cell": ["+4", "+3", "−3", "−4"], "site": "2 of 6", "place_angstrom": [4.91, 9.67, 7.17], "the_host_cells_atoms_by_number_of_bonds_in_r2scan": {"Al": {"4": 16, "5": 11, "6": 1}, "O": {"2": 30, "3": 38, "4": 2}, "Si": {"4": 13, "5": 1}}, "structure_before_relaxing_made_from_the_r2scan_host": {"lattice_angstrom": [[11.079, -0.088, 0.298], [-0.092, 10.997, 0.283], [0.301, 0.283, 11.0]], "positions_angstrom": {"Al1": [8.32, 9.48, 2.45], "Al2": [10.05, 2.22, 4.57], "Al3": [3.9, 4.94, 5.6], "Al4": [10.62, 6.99, 7.63], "Al5": [1.14, 9.15, 8.44], "Al6": [11.02, 3.93, 8.86], "Al7": [6.73, 7.76, 1.26], "Al8": [3.5, 9.99, 9.4], "Al9": [7.45, 3.25, 11.13], "Al10": [9.58, 10.1, 8.43], "Al11": [2.56, 9.08, 6.22], "Al12": [9.04, 7.84, 9.87], "Al13": [9.25, 2.22, 7.67], "Al14": [9.83, 6.77, 1.88], "Al15": [8.51, 3.86, 2.86], "Al16": [9.54, 1.32, 1.43], "Al17": [9.08, 5.54, 4.96], "Al18": [2.67, 10.23, 3.21], "Al19": [0.98, 4.23, 3.86], "Al20": [1.66, 1.98, 1.41], "Al21": [7.14, 1.62, 5.82], "Al22": [6.53, 9.28, 9.59], "Al23": [8.64, 0.31, 10.36], "Al24": [6.57, 4.61, 5.22], "Al25": [4.54, 7.04, 9.1], "Al26": [0.09, 7.11, 4.33], "Al27": [6.05, 2.32, 2.96], "Al28": [8.04, 5.15, 8.1], "O29": [1.95, 9.27, 10.18], "O30": [0.46, 5.68, 8.0], "O31": [9.19, 2.15, 3.0], "O32": [6.58, 2.79, 4.61], "O33": [3.12, 4.11, 4.31], "O34": [7.68, 5.02, 3.88], "O35": [10.85, 0.31, 4.79], "O36": [7.87, 5.13, 6.3], "O37": [8.77, 2.04, 11.02], "O38": [8.8, 9.84, 4.04], "O39": [9.01, 0.75, 8.56], "O40": [4.33, 9.93, 3.52], "O41": [2.69, 5.3, 6.7], "O42": [7.09, 3.27, 1.89], "O43": [9.29, 3.86, 8.23], "O44": [2.78, 7.23, 0.8], "O45": [4.39, 2.6, 2.6], "O46": [6.68, 2.18, 7.42], "O47": [2.12, 1.47, 8.75], "O48": [9.19, 9.67, 6.52], "O49": [2.08, 0.93, 2.95], "O50": [10.76, 4.17, 10.54], "O51": [5.41, 6.93, 7.6], "O52": [6.47, 0.67, 2.85], "O53": [2.1, 10.29, 4.94], "O54": [2.97, 2.56, 10.99], "O55": [4.42, 0.45, 9.49], "O56": [5.19, 3.97, 6.36], "O57": [4.92, 6.14, 10.51], "O58": [1.19, 8.13, 6.9], "O59": [0.13, 1.49, 0.96], "O60": [1.9, 1.23, 6.1], "O61": [2.02, 9.55, 1.78], "O62": [4.74, 0.02, 0.97], "O63": [0.26, 10.78, 8.01], "O64": [2.81, 6.72, 8.91], "O65": [0.75, 2.51, 4.41], "O66": [9.88, 6.75, 10.98], "O67": [11.14, 8.75, 4.73], "O68": [10.19, 6.49, 6.04], "O69": [4.82, 8.81, 9.49], "O70": [8.16, 4.76, 10.61], "O71": [8.91, 10.67, 1.36], "O72": [9.78, 6.63, 3.64], "O73": [10.52, 8.4, 8.78], "O74": [4.28, 3.05, 8.61], "O75": [5.27, 7.12, 1.75], "O76": [6.09, 2.35, 10.58], "O77": [10.08, 4.07, 4.4], "O78": [3.99, 8.23, 5.79], "O79": [9.46, 4.86, 1.74], "O80": [6.57, 9.38, 2.09], "O81": [3.86, 5.07, 1.9], "O82": [1.8, 3.55, 2.3], "O83": [0.22, 7.73, 1.23], "O84": [6.73, 8.28, 5.76], "O85": [7.4, 9.39, 8.09], "O86": [1.94, 4.03, 8.9], "O87": [8.38, 7.82, 1.85], "O88": [5.28, 6.05, 5.12], "O89": [7.28, 7.98, 10.51], "O90": [6.83, 10.92, 5.97], "O91": [6.76, 10.86, 10.44], "O92": [8.91, 6.65, 8.48], "O93": [9.09, 9.67, 10.1], "O94": [6.51, 4.49, 8.61], "O95": [1.26, 5.91, 4.01], "O96": [2.74, 9.84, 7.84], "O97": [8.93, 1.95, 5.95], "O98": [11.11, 2.34, 7.89], "Si99": [5.34, 7.43, 6.08], "Si100": [1.15, 1.21, 7.51], "Si101": [1.43, 0.9, 4.54], "Si102": [9.64, 5.13, 11.1], "Si103": [5.55, 0.85, 10.54], "Si104": [7.43, 9.55, 6.48], "Si105": [10.03, 9.82, 5.03], "Si106": [1.62, 8.35, 0.8], "Si107": [2.1, 5.53, 8.14], "Si108": [5.66, 3.39, 7.85], "Si109": [2.92, 2.74, 9.41], "Si110": [3.39, 3.83, 2.73], "Si111": [5.46, 10.49, 2.56], "Si112": [4.12, 6.33, 0.95], "C113": [4.91, 9.67, 7.17]}}, "gap_in_hse06_ev": 5.74, "gap_in_r2scan_ev": 4.62, "levels": [{"charges": "+2/+1", "above_valence_edge_in_hse06_ev": 3.14, "below_conduction_edge_in_hse06_ev": 2.6, "above_valence_edge_in_r2scan_ev": 2.25}, {"charges": "+1/0", "above_valence_edge_in_hse06_ev": 2.7, "below_conduction_edge_in_hse06_ev": 3.05, "above_valence_edge_in_r2scan_ev": 1.97}, {"charges": "0/−1", "above_valence_edge_in_hse06_ev": 4.05, "below_conduction_edge_in_hse06_ev": 1.7, "above_valence_edge_in_r2scan_ev": 3.18}, {"charges": "−1/−2", "above_valence_edge_in_hse06_ev": 4.36, "below_conduction_edge_in_hse06_ev": 1.39, "above_valence_edge_in_r2scan_ev": 3.57}, {"charges": "+2/0", "above_valence_edge_in_hse06_ev": 2.92, "below_conduction_edge_in_hse06_ev": 2.82, "above_valence_edge_in_r2scan_ev": 2.11}], "vertical_levels": [{"from_charge": "+2", "to_charge": "+1", "above_valence_edge_in_hse06_ev": 5.09, "below_conduction_edge_in_hse06_ev": 0.65}, {"from_charge": "+1", "to_charge": "+2", "above_valence_edge_in_hse06_ev": 0.93, "below_conduction_edge_in_hse06_ev": 4.82}, {"from_charge": "0", "to_charge": "+1", "above_valence_edge_in_hse06_ev": 0.41, "below_conduction_edge_in_hse06_ev": 5.33}, {"from_charge": "0", "to_charge": "−1", "above_valence_edge_in_hse06_ev": 5.91, "below_conduction_edge_in_hse06_ev": -0.17, "notes_on_hse06": ["Here it lies within the conduction band."]}, {"from_charge": "−1", "to_charge": "0", "above_valence_edge_in_hse06_ev": 1.13, "below_conduction_edge_in_hse06_ev": 4.62}, {"from_charge": "−1", "to_charge": "−2", "above_valence_edge_in_hse06_ev": 5.79, "below_conduction_edge_in_hse06_ev": -0.05, "notes_on_hse06": ["Here it lies within the conduction band."]}, {"from_charge": "−2", "to_charge": "−1", "above_valence_edge_in_hse06_ev": 2.87, "below_conduction_edge_in_hse06_ev": 2.87}], "u_by_charge_in_hse06_ev": {"+1": -0.45, "0": 1.35, "−1": 0.31}, "gained_by_the_glass_itself_in_hse06_ev": 0.41, "gained_by_the_glass_itself_in_r2scan_ev": 0.38, "states_in_hse06": [{"charge": "+2", "unpaired_electrons": 0, "carriers": "on or beside the defect", "lowest_of_the_charges_tried_at_fermi_levels": "below 2.92 eV", "formation_energy_in_r2scan_ev": -0.15, "correction_included_in_hse06_ev": 1.07, "bonds_of_the_added_C": "O at 1.11, Al at 2.07 Å", "unpaired_electrons_tried_in_either_method": [0, 2], "starts": {"HSE06": 1, "r²SCAN": 23}, "largest_force_ev_per_angstrom": 0.045, "relaxed_positions_of_atoms_that_moved_over_0.15_angstrom": {"Al4": [10.35, 6.77, 7.73], "Al5": [1.1, 9.3, 8.66], "Al7": [6.58, 7.8, 1.34], "Al11": [3.13, 9.66, 6.15], "Al12": [8.83, 7.76, 10.03], "O38": [8.91, 9.72, 4.0], "O40": [4.35, 10.12, 3.64], "O44": [2.52, 7.09, 0.79], "O57": [4.76, 6.14, 10.49], "O58": [2.64, 9.71, 7.86], "O64": [2.69, 6.79, 8.8], "O67": [11.19, 8.69, 5.09], "O73": [10.87, 8.33, 8.28], "O75": [5.01, 7.34, 1.65], "O80": [6.57, 9.37, 2.24], "O83": [0.07, 7.9, 1.29], "O92": [8.79, 6.68, 8.56], "O93": [9.23, 9.49, 9.95], "O96": [4.43, 12.49, 5.87], "Si112": [3.97, 6.35, 0.94], "C113": [4.21, 11.42, 6.09]}}, {"charge": "+1", "unpaired_electrons": 1, "carriers": "on or beside the defect", "formation_energy_in_r2scan_ev": 2.11, "correction_included_in_hse06_ev": 0.26, "bonds_of_the_added_C": "O at 1.20, Al at 1.98 Å", "atoms_with_most_spin": [{"atom": "C113", "spin": 0.65}, {"atom": "O96", "spin": 0.19, "from_the_added_atom_angstrom": 1.2, "bonds": "C at 1.20, Al at 2.04 Å"}], "unpaired_electrons_tried_in_either_method": [1], "starts": {"HSE06": 1, "r²SCAN": 22}, "largest_force_ev_per_angstrom": 0.032, "relaxed_positions_of_atoms_that_moved_over_0.15_angstrom": {"Al4": [10.38, 6.76, 7.73], "Al5": [1.09, 9.33, 8.65], "Al11": [3.25, 9.81, 6.17], "Al12": [8.87, 7.8, 10.0], "Al13": [8.86, 2.23, 7.65], "Al21": [6.99, 1.62, 5.72], "O32": [6.65, 2.91, 4.53], "O38": [9.0, 9.68, 3.99], "O40": [4.35, 10.05, 3.6], "O44": [2.6, 7.19, 0.78], "O46": [6.88, 2.28, 7.43], "O58": [2.63, 9.7, 7.86], "O64": [2.69, 6.76, 8.83], "O67": [11.27, 8.68, 5.06], "O73": [10.88, 8.29, 8.35], "O75": [5.08, 7.32, 1.67], "O80": [6.6, 9.4, 2.24], "O83": [0.1, 7.88, 1.25], "O90": [7.03, 10.89, 5.86], "O93": [9.27, 9.54, 9.96], "O96": [4.88, 12.28, 6.03], "C113": [4.57, 11.24, 6.52]}}, {"charge": "0", "unpaired_electrons": 0, "carriers": "on or beside the defect", "lowest_of_the_charges_tried_at_fermi_levels": "above 2.92 eV and below 4.05 eV", "formation_energy_in_r2scan_ev": 4.07, "bonds_of_the_added_C": "O at 1.25, Si at 1.93, Al at 1.99 Å", "unpaired_electrons_tried_in_either_method": [0, 2], "starts": {"HSE06": 1, "r²SCAN": 31}, "largest_force_ev_per_angstrom": 0.018, "relaxed_positions_of_atoms_that_moved_over_0.15_angstrom": {"Al4": [10.43, 6.76, 7.72], "Al5": [1.05, 9.34, 8.77], "Al6": [10.86, 3.85, 8.86], "Al10": [9.53, 10.31, 8.21], "Al11": [3.19, 9.73, 6.24], "Al13": [8.78, 2.3, 7.62], "Al21": [7.01, 1.59, 5.68], "O29": [1.95, 9.41, 10.34], "O30": [0.42, 5.51, 7.95], "O38": [9.11, 9.66, 4.0], "O45": [4.41, 2.68, 2.47], "O46": [6.88, 2.29, 7.41], "O48": [9.63, 9.61, 6.66], "O51": [5.26, 6.88, 7.58], "O53": [2.18, 10.45, 4.98], "O58": [2.59, 9.68, 7.94], "O63": [0.23, 10.86, 8.21], "O67": [11.39, 8.69, 4.93], "O73": [10.96, 8.09, 8.68], "O75": [5.22, 7.24, 1.63], "O78": [3.7, 8.12, 5.84], "O80": [6.64, 9.39, 2.22], "O81": [3.85, 5.18, 2.0], "O84": [6.37, 8.36, 5.68], "O85": [7.12, 9.5, 7.97], "O86": [2.03, 4.02, 9.02], "O90": [7.43, 10.93, 5.77], "O93": [9.23, 9.62, 9.83], "O96": [5.07, 11.95, 6.14], "O97": [8.86, 2.07, 5.89], "Si99": [5.1, 7.37, 6.05], "Si104": [6.59, 9.78, 6.46], "Si105": [10.2, 9.75, 5.16], "C113": [4.9, 10.73, 6.38]}}, {"charge": "−1", "unpaired_electrons": 1, "carriers": "on or beside the defect", "lowest_of_the_charges_tried_at_fermi_levels": "above 4.05 eV and below 4.36 eV", "formation_energy_in_r2scan_ev": 7.25, "correction_included_in_hse06_ev": 0.18, "bonds_of_the_added_C": "O at 1.34, Si at 1.90, Al at 2.06, Al at 2.06 Å", "atoms_with_most_spin": [{"atom": "C113", "spin": 0.43}, {"atom": "O96", "spin": 0.33, "from_the_added_atom_angstrom": 1.3, "bonds": "C at 1.34, Al at 1.90 Å"}], "other_minima": [{"uncorrected_energy_over_this_in_hse06_ev": 0.21, "unpaired_electrons": 1}], "unpaired_electrons_tried_in_either_method": [1, 3], "starts": {"HSE06": 2, "r²SCAN": 29}, "largest_force_ev_per_angstrom": 0.047, "relaxed_positions_of_atoms_that_moved_over_0.15_angstrom": {"Al4": [10.41, 6.76, 7.72], "Al5": [1.03, 9.35, 8.84], "Al6": [10.87, 3.85, 8.87], "Al8": [4.0, 10.27, 8.6], "Al10": [9.44, 10.28, 8.19], "Al11": [3.18, 9.67, 6.18], "Al13": [8.75, 2.3, 7.61], "Al19": [0.84, 4.19, 3.77], "Al21": [6.86, 1.54, 5.73], "Al25": [4.37, 7.11, 9.04], "O29": [1.48, 9.3, 10.47], "O30": [0.41, 5.53, 7.96], "O38": [9.11, 9.67, 3.99], "O44": [2.82, 7.45, 0.8], "O45": [4.39, 2.74, 2.4], "O46": [6.86, 2.32, 7.44], "O48": [9.65, 9.63, 6.63], "O51": [5.19, 6.82, 7.54], "O53": [2.2, 10.46, 4.96], "O55": [4.55, 0.5, 9.4], "O57": [4.82, 6.28, 10.46], "O58": [2.51, 9.6, 7.88], "O61": [1.86, 9.59, 1.95], "O63": [0.19, 10.85, 8.21], "O64": [2.66, 6.73, 8.84], "O67": [11.38, 8.67, 4.91], "O69": [4.89, 8.86, 9.26], "O73": [10.86, 8.11, 8.69], "O78": [3.71, 8.08, 5.75], "O81": [3.69, 5.22, 1.88], "O83": [0.28, 7.56, 1.55], "O84": [6.38, 8.33, 5.73], "O85": [7.36, 9.49, 7.95], "O90": [7.33, 10.91, 5.74], "O93": [9.22, 9.65, 9.86], "O96": [5.01, 11.91, 6.38], "O97": [8.82, 2.03, 5.89], "Si99": [5.11, 7.34, 6.02], "Si104": [6.56, 9.76, 6.52], "Si105": [10.21, 9.74, 5.14], "Si106": [1.51, 8.4, 0.93], "C113": [4.9, 10.63, 6.78]}}, {"charge": "−2", "unpaired_electrons": 0, "carriers": "on or beside the defect", "lowest_of_the_charges_tried_at_fermi_levels": "above 4.36 eV", "formation_energy_in_r2scan_ev": 10.81, "correction_included_in_hse06_ev": 0.93, "bonds_of_the_added_C": "O at 1.47, Si at 1.84, Al at 1.95, Al at 1.96 Å", "other_minima": [{"uncorrected_energy_over_this_in_hse06_ev": 0.83, "unpaired_electrons": 2}], "unpaired_electrons_tried_in_either_method": [0, 2], "starts": {"HSE06": 2, "r²SCAN": 36}, "largest_force_ev_per_angstrom": 0.014, "relaxed_positions_of_atoms_that_moved_over_0.15_angstrom": {"Al4": [10.43, 6.75, 7.72], "Al5": [1.04, 9.36, 8.81], "Al6": [10.86, 3.83, 8.87], "Al8": [4.06, 10.32, 8.56], "Al10": [9.34, 10.27, 8.15], "Al11": [3.27, 9.67, 6.15], "Al13": [8.75, 2.3, 7.58], "Al19": [0.86, 4.19, 3.75], "Al21": [6.68, 1.52, 5.73], "Al25": [4.36, 7.14, 9.02], "O29": [1.43, 9.29, 10.47], "O30": [0.41, 5.5, 7.95], "O38": [9.1, 9.69, 3.99], "O39": [8.89, 0.84, 8.54], "O41": [2.65, 5.12, 6.72], "O44": [2.81, 7.46, 0.78], "O45": [4.41, 2.76, 2.38], "O46": [6.87, 2.33, 7.42], "O48": [9.69, 9.62, 6.61], "O51": [5.17, 6.83, 7.53], "O53": [2.21, 10.45, 4.95], "O57": [4.81, 6.28, 10.44], "O58": [2.53, 9.59, 7.88], "O61": [1.85, 9.59, 1.93], "O63": [0.17, 10.84, 8.2], "O64": [2.66, 6.71, 8.83], "O67": [11.39, 8.68, 4.85], "O69": [4.89, 8.87, 9.29], "O73": [10.87, 8.09, 8.7], "O78": [3.67, 8.03, 5.71], "O81": [3.7, 5.24, 1.86], "O83": [0.29, 7.55, 1.55], "O84": [6.37, 8.35, 5.75], "O85": [7.4, 9.49, 7.94], "O90": [7.33, 10.95, 5.8], "O93": [9.22, 9.66, 9.85], "O96": [4.93, 11.99, 6.29], "Si99": [5.1, 7.36, 6.01], "Si104": [6.48, 9.81, 6.54], "Si105": [10.22, 9.74, 5.11], "Si106": [1.49, 8.4, 0.92], "Si112": [4.07, 6.47, 0.91], "C113": [4.86, 10.63, 6.81]}}], "notes_on_the_results": {"warnings": ["HSE06 often shares a hole between two O in silica, as at five of our six sites of Al there, where spin resonance finds it on one."]}}